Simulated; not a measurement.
{"formula": "SrO", "space_group": "Pm-3m", "property": "Seebeck coefficient against doping and temperature", "of": {"carriers": "electrons"}, "method": {"name": "Boltzmann equation at a constant relaxation time, on HSE06's bands with spin–orbit coupling, as our own script fitted them to its levels and r²SCAN's", "program": "The DFT code and BoltzTraP2 26.3.1", "known_error": "In our only tests with gaps over 1 eV in r²SCAN, on three oxides and TiCoSb, whose gaps reach 2.2 eV, it fell short of all 14 measured coefficients, typically by a third."}, "notes": ["BoltzTraP2 interpolated the bands from 222 k-points that symmetry leaves distinct, and misses further points near the edges by about 1 meV.", "Each mass is that of one parabolic band with as many electrons and the same conductivity or Seebeck coefficient.", "While one sign of carrier conducts, the coefficient depends on how the relaxation time changes with energy, and not on its length. The second set of values has scattering in proportion to the density of states, which in doped crystals missed measurements by more, nearly always falling short, and sometimes had the wrong sign.", "The highest power factor is sought among the dopings of 10¹⁷ to 10²¹ per cm³ that give the coefficient the carriers' own sign, and leave the Fermi level within 0.5 eV of the gap.", "Doping only moves the Fermi level in the static crystal's bands, which is crude at 10²¹ per cm³. Phonon drag and polarons are left out, and whether the crystal can be so doped or so heated isn't calculated.", "The remaining notes are on the crystal's structure and ground state.", "The gap in r²SCAN is typically 20 to 30% too narrow, by our tests."], "values": {"net_doping_per_cm3": [1e+18, 1e+19, 1e+20, 1e+21], "seebeck_coefficient_microvolt_per_K": {"300 K": [-506, -310, -131, -33], "600 K": [-594, -396, -206, -65], "900 K": [-647, -449, -255, -94]}, "seebeck_coefficient_with_scattering_by_density_of_states_microvolt_per_K": {"300 K": [-459, -264, -97, -20], "600 K": [-547, -350, -165, -40], "900 K": [-599, -402, -210, -61]}, "conductivity_over_relaxation_time_1e18_per_ohm_m_s": {"300 K": [0.048, 0.48, 4.8, 46], "600 K": [0.048, 0.48, 4.8, 45], "900 K": [0.047, 0.47, 4.7, 45]}, "fermi_level_above_the_conduction_band_bottom_eV": {"300 K": [-0.09, -0.02, 0.06, 0.32], "600 K": [-0.23, -0.11, 0.03, 0.32], "900 K": [-0.39, -0.21, -0.01, 0.31]}, "conductivity_mass_in_electron_masses": {"300 K": [0.59, 0.59, 0.58, 0.62], "600 K": [0.59, 0.59, 0.59, 0.62], "900 K": [0.6, 0.6, 0.6, 0.63]}, "seebeck_mass_in_electron_masses": {"300 K": [1.1, 1.1, 1.1, 1.1], "600 K": [1.1, 1.1, 1.1, 1.1], "900 K": [1.1, 1.1, 1.1, 1.1]}, "highest_power_factor_over_relaxation_time_1e10_W_per_m_K2_s": {"300 K": 8.3, "600 K": 23, "900 K": 42}, "doping_at_that_power_factor_per_cm3": {"300 K": 1e+20, "600 K": 3e+20, "900 K": 5e+20}, "seebeck_coefficient_at_that_power_factor_microvolt_per_K": {"300 K": -131, "600 K": -132, "900 K": -133}, "gap_of_these_bands_eV": 4.33}, "structure": {"cell": {"a": 3.103}, "sites": [["Sr", "1a", 0, 0, 0], ["O", "1b", 0.5, 0.5, 0.5]], "relaxed_in": "r²SCAN", "starting_structure": "a calculated one from the Open Quantum Materials Database"}, "ground_state": {"method": "r²SCAN", "program": "dft", "energy_above_hull_meV_per_atom": 381, "magnetic_order": "none"}, "notes_on_the_results": {"notes": ["The bands are r²SCAN's, corrected by a fit to HSE06's own levels at 67 k-points. Near the edges the fit misses a point that is left out of it by about 1 meV, on average.", "The bands have a gap of 4.33 eV, against a gap of 3.31 eV in r²SCAN with spin–orbit coupling.", "Within 0.3 eV of their bottom, the conduction bands have minima at Γ (one valley, shared by 2 bands).", "The remaining notes are on the crystal's structure and ground state.", "The crystal lies 381 meV per atom above another structure of this formula, a measured one (COD 7200689) in space group Fm-3m."]}, "run_times": {"this_property": ["r²SCAN+SOC single point with band energies, 6 runs (2 atoms, 500 k-points): from 4 s (bands at 4 k-points) to 7 s (bands at 75 k-points) on 4 vCPUs (AMD EPYC), summing to 33 s.", "Gaussian-process model of a hybrid's correction to the bands, 3 runs: 1 s each on 4 vCPUs (AMD EPYC), summing to 3 s.", "HSE06+SOC single point with band energies, 2 runs (2 atoms, 256 k-points, light settings): 7 s (bands at 20 k-points) and 11 s (bands at 28 k-points) on 16 vCPUs (AMD EPYC).", "BoltzTraP2, band interpolation and Boltzmann transport (2 atoms, 5 bands, 222 irreducible k-points): 8 s on 4 vCPUs (AMD EPYC).", "BoltzTraP2, band interpolation and search for valleys (2 atoms, 5 bands, 222 irreducible k-points): 5 s on 4 vCPUs (AMD EPYC).", "Together these used 8.1 vCPU-minutes."]}}